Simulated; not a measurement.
{"subject": "Si₃Ge with N on 3.12% of the Ge sites (3.8×10²⁰ cm⁻³)", "series": ["Dopants on 3.12% of the Ge sites of Si₃Ge (3.8×10²⁰ cm⁻³)", "N on Ge in Si₃Ge"], "host": {"name": "Si₃Ge", "space_group": "P-4m2", "conventional_vectors_ang": {"a": [0.0, -3.886, 0.0], "b": [3.886, 0.0, 0.0], "c": [0.0, 0.0, 5.493]}, "about": "Its lattice was relaxed beforehand in our DFT code, with r²SCAN. It's an ordered model of an alloy whose real crystals are usually disordered.", "conduction_edge_at": "M", "valence_edge_at": "Γ"}, "cell": {"about": "One neutral dopant in a periodic cell with the undoped lattice, so the dopants form an ordered array, all of them substitutional, with no pairs, clusters or compensating defects. It doesn't show whether so much can be dissolved, or how much of it would be active in a real sample. In particular, one neutral dopant can't form a negative DX centre by taking another's electron.", "formula": "Ge31Si96N", "nearest_dopants_apart_ang": 15.5, "vectors_ang": [[7.771, 7.771, 10.985], [7.771, -7.771, -10.985], [-7.771, 7.771, -10.985]]}, "structure": {"method": "r²SCAN in VASP 6.6.1 (our patched build), on a k-mesh of 3×3×3, through Γ, with our own optimiser. PBEsol first relaxed 6 starts with no symmetry in a cell of 64 atoms: the dopant on its site, with its neighbours moved out or in, with a bond broken in either of two ways, and shaken. r²SCAN then relaxed the lowest few there, each with the symmetry that it nearly had, and the best once more with no symmetry and a bond stretched. The lowest, and up to three others that might be lower at this concentration, were then relaxed in this cell. A form with less symmetry is taken only if it's lower by about 0.03 eV. In r²SCAN, a dopant whose valence differs from the replaced atom's began with a moment, and unless one is given lost it, or was lower without it. A hybrid's own relaxation, which wasn't run, might trap a carrier that this leaves free.", "site": "Ge site, beside 4 Si", "point_group": "m", "keeps_the_site's_symmetry": false, "dopant's_move_ang": 0.58, "bonds_ang": ["Si 1.849", "Si 1.849", "Si 1.853", "Si 3.156"], "moment_bohr_magnetons": 1.0, "the_replaced_atom's_bonds_ang": ["Si 2.396", "Si 2.396", "Si 2.396", "Si 2.396"], "atoms_near_the_dopant_ang": ["N 0.000 0.000 0.000", "Si 1.582 -0.326 -0.899", "Si -1.582 -0.326 -0.899", "Si 0.000 1.234 1.382", "Si 0.000 -2.543 1.869", "Si 1.903 1.498 -2.381", "Si -1.903 1.498 -2.381", "Ge 0.000 3.392 0.316", "Si -1.849 -2.327 -2.296", "Si 1.849 -2.327 -2.296", "Ge 3.721 -0.457 0.353", "Ge -3.721 -0.458 0.353", "Si 1.876 1.386 2.963", "Si -1.876 1.387 2.963", "Si 0.000 1.519 -3.768", "Si -1.940 3.461 -1.080", "Si 1.940 3.461 -1.080"], "other_forms": [{"energy_over_it_eV": 0.23, "site": "Ge site, beside 4 Si", "point_group": "-42m", "keeps_the_site's_symmetry": true, "dopant's_move_ang": 0.0, "bonds_ang": ["Si 2.045", "Si 2.045", "Si 2.045", "Si 2.045"]}], "notes": ["Another site or form lies close, and the other methods might prefer it."]}, "lattice_strain": {"method": "r²SCAN in VASP 6.6.1 (our patched build): the doped cell's stress, less the undoped cell's and corrected for the plane waves' cutoff and the forces left on its atoms, over the host's stiffness. This is the strain that would free the cell, to first order, averaged over the dopant's orientations. It includes the free carriers' own effect. The bands below are at the undoped lattice, and the gap's further change is the undoped host's under this strain, in r²SCAN.", "known_error": "Against measured lattices, for 17 dopants in Si, Ge, diamond, GaAs, GaSb and two oxides, the median error in the strain over the dopants' density was 0.25 Å³, or 9%, with every sign right, which passed our check. In those oxides, Nb's in SrTiO₃ was 1% too large, and Sn's in In₂O₃ 37% too small. It has no layered host.", "mean_linear_strain_percent": -0.252, "by_axis_percent": {"across c": -0.261, "along c": -0.232}, "linear_strain_over_the_dopants'_density_ang3": -6.68, "gap's_further_change_eV": -0.017}, "bands": {"method": "Each method is a self-consistent run in VASP 6.6.1 (our patched build) on the structure above, with a Gaussian smearing of 0.08 eV and no spin–orbit coupling. Our own script unfolds its orbitals by projecting them on the host's Bloch states. A doped cell's band edge is where most of the weight of the host's edge state has gone, so the dopant's own states may lie in the gap beyond it. Where the dopant splits degenerate states, an edge or valley is the mean of those that fold onto one k-point of the cell. Changes are from the same cell with no dopant, and an edge's own shift is against the mean potential at the cores of the host's atoms beyond the dopant's neighbours. A share on an atom is that of the weight within all the atoms' spheres. Carriers count as free where over half of their orbital (or 35%, if that gives a whole number of them) lies on the host's few states nearest the edge, or nearly all on its nearest dozen, and the edge itself holds some. Two filled orbitals that share one such state evenly count as one. The plane waves reach 430 eV, with the PAW files Ge_GW, N_GW and Si_GW.", "known_error": "Which of a dopant's carriers are bound, and its own levels, weren't checked against measurements, and one dopant in a cell can't be a mixture of charge states. Mo on 6.25% of In₂O₃'s In sites has no free electrons here in HSE06, though measured Mo-doped films have 2 to 5×10²⁰ cm⁻³. In our tests on F in ZnO and Al in Si, a cutoff of 620 eV with finer grids moved the meta-GGAs' change of gap, Fermi level and mass by at most 1%. For Al in 54 atoms of Si, a finer k-mesh moved HSE06's by 3%, 1% and under 1%. The array's shape matters. For 147 dopants in two shapes of cell, scaled to one concentration, r²SCAN's change of gap differed by a median of 0.012 eV (28% of it), and for one in ten by over 0.04 eV, or more than its own size.", "r²SCAN, a meta-GGA": {"k_mesh": "3×3×3, through Γ", "spin": "It was started with a moment, and the array's moments are all parallel. An edge's level is the two spins' mean.", "outcome": "It gives no free carriers.", "moment_bohr_magnetons": {"cell": 1.0, "in_the_dopant's_sphere": 0.06, "in_its_neighbours'": 0.23}, "undoped_gap_eV": 0.553, "conduction_edge": {"note": "It isn't well defined, since the dopant spreads its weight over levels that lie well apart.", "split_in_the_minority_spin_between": [{"shift_eV": -0.259, "weight_percent": 27}, {"shift_eV": 0.09, "weight_percent": 67}]}, "valence_edge": {"shift_eV": -0.02, "weight_kept_percent": 93, "on_the_dopant_percent": 1.0, "minority_spin_over_majority_eV": -0.006}, "gap_between_the_cell's_filled_and_empty_bands_at_the_k_points_run_eV": 0.278, "next_valleys": [{"band": "conduction", "at": "0.33 of the way from Γ to Z", "from_the_edge_when_undoped_eV": 0.189, "change_eV": null}]}, "TASK, a meta-GGA made for band gaps": {"k_mesh": "3×3×3, through Γ", "spin": "It was started with a moment, and the array's moments are all parallel. An edge's level is the two spins' mean.", "outcome": "It gives no free carriers.", "moment_bohr_magnetons": {"cell": 1.0, "in_the_dopant's_sphere": 0.05, "in_its_neighbours'": 0.28}, "undoped_gap_eV": 0.756, "conduction_edge": {"note": "It isn't well defined, since the dopant spreads its weight over levels that lie well apart.", "split_in_the_minority_spin_between": [{"shift_eV": -0.216, "weight_percent": 37}, {"shift_eV": 0.12, "weight_percent": 58}]}, "valence_edge": {"shift_eV": -0.021, "weight_kept_percent": 94, "on_the_dopant_percent": 0.9, "minority_spin_over_majority_eV": -0.009}, "gap_between_the_cell's_filled_and_empty_bands_at_the_k_points_run_eV": 0.513, "next_valleys": [{"band": "conduction", "at": "0.33 of the way from Γ to Z", "from_the_edge_when_undoped_eV": 0.254, "change_eV": null}]}, "LAK, a meta-GGA made for gaps and bonding": {"k_mesh": "3×3×3, through Γ", "spin": "It was started with a moment, and the array's moments are all parallel. An edge's level is the two spins' mean.", "outcome": "It gives no free carriers.", "moment_bohr_magnetons": {"cell": 1.0, "in_the_dopant's_sphere": 0.06, "in_its_neighbours'": 0.26}, "undoped_gap_eV": 0.928, "conduction_edge": {"note": "It isn't well defined, since the dopant spreads its weight over levels that lie well apart.", "split_in_the_minority_spin_between": [{"shift_eV": -0.274, "weight_percent": 25}, {"shift_eV": 0.081, "weight_percent": 69}]}, "valence_edge": {"shift_eV": -0.014, "weight_kept_percent": 94, "on_the_dopant_percent": 0.9, "split_in_the_majority_spin_between": [{"shift_eV": -0.039, "weight_percent": 58}, {"shift_eV": 0.034, "weight_percent": 36}], "minority_spin_over_majority_eV": -0.007}, "gap_between_the_cell's_filled_and_empty_bands_at_the_k_points_run_eV": 0.62, "next_valleys": [{"band": "conduction", "at": "0.33 of the way from Γ to Z", "from_the_edge_when_undoped_eV": 0.156, "change_eV": null}]}, "no_result": {"HSE06": "It wasn't run in this cell."}, "agreement": "The methods agree on the number of free carriers."}, "run_times": ["PBEsol relaxation of a doped cell in VASP, 6 runs (64 atoms): 311 to 760 s each on 8 vCPUs (AMD EPYC, Intel Xeon).", "r²SCAN relaxation of a doped cell in VASP, 5 runs (64 to 128 atoms): 810 to 9,238 s each on 32 vCPUs (AMD EPYC, Intel Xeon).", "r²SCAN bands of the doped cell in VASP (128 atoms): 3,341 s on 32 vCPUs (AMD EPYC).", "r²SCAN bands of the undoped cell in VASP (128 atoms): 1,449 s on 32 vCPUs (AMD EPYC).", "TASK bands of the doped cell in VASP (128 atoms): 3,065 s on 32 vCPUs (AMD EPYC).", "TASK bands of the undoped cell in VASP (128 atoms): 1,349 s on 32 vCPUs (Intel Xeon).", "LAK bands of the doped cell in VASP (128 atoms): 10,375 s on 32 vCPUs (AMD EPYC).", "LAK bands of the undoped cell in VASP (128 atoms): 1,113 s on 32 vCPUs (AMD EPYC).", "r²SCAN stress of the doped cell in VASP (128 atoms): 9,618 s on 32 vCPUs (Intel Xeon).", "r²SCAN stress of the undoped cell in VASP (128 atoms): 2,089 s on 32 vCPUs (Intel Xeon)."]}